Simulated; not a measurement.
{"formula": "AgV(SO4)2", "space_group": "C2/m", "property": "refractive index and optical absorption", "method": {"name": "r²SCAN+U by independent particles, moved to HSE06's gap, without excitons, local fields, phonons or spin–orbit coupling", "program": "dft", "known_error": "We have no test on magnets, and in our tests on 54 other crystals with direct gaps over 1.2 eV, it missed the refractive index measured below the gap by 3% on average."}, "notes": ["The onsets share the error of HSE06's gap. In our tests on seven magnetic oxides of Ti or V, HSE06's gap was 0.9 to 2.2 eV wider than the measured one.", "Coordinates of k are in the reciprocal axes of the conventional cell.", "The remaining notes are on the crystal's structure and ground state.", "In our tests on oxides, the gap in r²SCAN with a U missed measured ones by 0.5 eV on average, and was about as often too wide as too narrow.", "r²SCAN+U can choose the wrong magnetic order, or give one to a crystal that really has none."], "caution": "Some of these results are doubtful; see the notes after them.", "values": {"refractive_index_at_long_wavelengths": 1.74, "electronic_permittivity": 3.01, "refractive_index_at_589_nm": 1.77, "refractive_index_at_589_nm_by_polarisation": {"at 19° from a": 1.72, "along b": 1.78, "at 20° from c": 1.79}, "birefringence_at_long_wavelengths": 0.057, "birefringence_at_589_nm": 0.07, "abbe_number": 31, "onset_of_direct_absorption_at_1_per_μm_eV": 3.3, "onset_above_band_gap_eV": 0.51, "onset_of_direct_absorption_at_10_per_μm_eV": 4.86, "direct_absorption_at_589_nm_per_μm": 0, "efficiency_of_an_ideal_solar_cell_0.5_μm_thick_by_direct_absorption_percent": 2.1}, "structure": {"cell": {"a": 8.147, "b": 5.187, "c": 7.293, "beta": 88.98}, "sites": [["Ag", "2a", 0, 0, 0], ["V", "2c", 0, 0, 0.5], ["S", "4i", 0.3545, 0, 0.7153], ["O", "4i", 0.239, 0, 0.5628], ["O", "4i", 0.2786, 0, 0.8957], ["O", "8j", 0.0362, 0.2677, 0.3047]], "relaxed_in": "r²SCAN+U (U = 1 eV on V)", "starting_structure": "a calculated one from the Materials Project"}, "ground_state": {"method": "r²SCAN+U", "program": "dft", "energy_above_hull_meV_per_atom": 0, "magnetic_order": "ferromagnetic", "kind_of_order_is_decided_in_this_method": false}, "notes_on_the_results": {"notes": ["Every transition is moved up by 1.65 eV, which makes the least direct gap 2.81 eV, as in HSE06. The band gap in HSE06 is 2.79 eV, and without phonons nothing is absorbed between the two.", "The transition across r²SCAN+U's least direct gap, at the zone-boundary point k = (1, 0, 0), is forbidden or nearly so: its Kane energy 2|p|²/m is under 0.01 eV. No transition at that point up to 3.0 eV higher has a mean Kane energy of 1 eV.", "Direct absorption that is under 1 per μm, but can still matter in a thick piece, begins at the least direct gap of 2.81 eV.", "Some polarisation reaches 1 per μm at 3.21 eV, and at 4.83 eV all of them do, a spread of 1.62 eV. The first polarisation lies at 45° from a and the last at 34° from a, 79° apart. In between, the strongest absorption falls back to 1.4 per μm, at 4.62 eV.", "Up to 10 eV, the mean ε₂, smoothed by 0.1 eV, has peaks of 0.29 at 3.5 eV, 0.99 at 5.0 eV, 1.1 at 6.7 eV and 1.7 at 7.7 eV.", "Sunlight (AM1.5G) offers 3.2 mA/cm² above the band gap of 2.79 eV, of which a film 500 nm thick on a mirror, with no reflection at its front, absorbs 0.9. With only the radiative loss of a perfect absorber with that gap, a film's efficiency would be 2.1%. That is as uncertain as the absorption near the edge.", "The shift exceeds the gap that it corrects, so the strength of the absorption near the edge is uncertain. Where that absorption is strong, the index is uncertain too, even at long wavelengths. In a magnet one shift for all transitions is crude, and those within an ion's own shell, which colour many such crystals, are missing.", "The remaining notes are on the crystal's structure and ground state.", "The magnetic order is undecided, since the lowest states are too close to rank with confidence.", "The gap depends on the order: in r²SCAN+U and on the same k-points, another state, with opposed spins and no net moment, has a gap that is 0.38 eV wider."]}, "run_times": {"this_property": ["HSE06 single point with band energies (12 atoms, 48 k-points, bands at 4 k-points, spin-polarised): 49 s on 16 vCPUs (Intel Xeon).", "r²SCAN+U single point with independent-particle optics (12 atoms, 288 k-points, 144-point k-mesh for the optics, 87 bands, k·p interpolation between the k-points, spin-polarised): 30 s on 16 vCPUs (AMD EPYC).", "r²SCAN+U single point with independent-particle optics (12 atoms, 288 k-points, 1 k-point for the optics, 21 empty bands, spin-polarised): 29 s on 16 vCPUs (AMD EPYC).", "Together these used 29 vCPU-minutes."]}}